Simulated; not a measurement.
{"formula": "MnCu7Zn4", "space_group": "P-1", "property": "relaxed structure and formation energy", "method": {"name": "r²SCAN", "program": "dft", "known_error": "On magnetic metals in our tests, it missed measured formation enthalpies by 0.08 eV per atom and volumes by 2% on average. Its competing phases and elements may have used any of our builds. Put on one zero, their energies agreed within 0.13 meV per atom in nine of ten, but about one magnetic run in fifty ended in another state."}, "notes": ["A learned potential took the relaxation's first steps, and DFT finished it. No distortion of lower symmetry was looked for, except any that an order of spins or orbitals brings, so the crystal may be unstable against one.", "The hull is built from a list of measured and predicted phases of these elements, in the same method. Most of those were relaxed by a learned potential and then loosely by DFT, which in a few left the potential's cell as it was.", "In our tests the cohesive energies of 22 transition metals missed by 0.4 eV per atom on average, and a compound carries its elements' errors in proportion.", "The states at the Fermi level are averaged over about 0.1 eV.", "A label such as Cu1 counts that element's sites, in the structure's order.", "The formation energy is relative to antiferromagnetic δ-Mn (lower in r²SCAN than its usual form), fcc Cu and hcp Zn.", "Our list of phases has no other structure of this formula, so none was compared.", "r²SCAN can give a metal moments that are too large, or that the real one lacks, and can choose the wrong order."], "values": {"formation_energy_eV_per_atom": -0.074, "energy_above_hull_meV_per_atom": 23, "cohesive_energy_eV_per_atom": 3.11, "band_gap_eV": 0.0, "states_at_fermi_level_per_eV_per_atom": 0.27, "unenhanced_sommerfeld_coefficient_mJ_per_K2_per_mol_of_atoms": 0.63, "density_g_per_cm3": 8.5, "volume_Å3_per_atom": 12.4, "magnetic_order": "antiferromagnetic", "kind_of_order_is_decided_in_this_method": true, "net_moment_μB_per_formula_unit": 0.0, "dimensions_of_bonding": 3, "is_polar": false, "nearest_neighbours_Å": {"Cu–Zn": 2.53, "Mn–Cu": 2.58}, "neighbours": {"Mn": "10 Cu (4 at 2.58, 2 at 2.60 and 4 at 2.61 Å) and 2 Zn at 2.63 Å [cuboctahedron]", "Cu1": "4 Zn (2 at 2.53 and 2 at 2.60 Å), 2 Mn at 2.58 Å and 6 Cu (2 at 2.61 and 4 at 2.62 Å) [cuboctahedron]", "Cu2 and Cu3": "6 Zn at 2.55 to 2.66 Å, 1 Mn at 2.58 to 2.60 Å and 5 Cu at 2.57 to 2.62 Å [cuboctahedron]", "Cu4": "3 Zn (1 at 2.54, 1 at 2.57 and 1 at 2.60 Å), 7 Cu at 2.57 to 2.62 Å and 2 Mn at 2.61 Å [cuboctahedron]", "Zn1": "9 Cu at 2.53 to 2.66 Å and 3 Zn (1 at 2.61, 1 at 2.63 and 1 at 2.66 Å) [cuboctahedron]", "Zn2": "8 Cu at 2.57 to 2.63 Å, 3 Zn (1 at 2.61, 1 at 2.62 and 1 at 2.63 Å) and 1 Mn at 2.63 Å [cuboctahedron]"}, "lowest_mixture_of_other_formulas": [{"formula": "Cu3Zn", "space_group": "Pm-3m", "share_of_atoms": 0.561, "formation_energy_eV_per_atom": -0.076, "structure_is_by_analogy": true}, {"formula": "Cu5Zn8", "space_group": "I-43m", "share_of_atoms": 0.314, "formation_energy_eV_per_atom": -0.126, "structure_is_from": "the Materials Project"}, {"formula": "Mn2Cu", "space_group": "I4/mmm", "share_of_atoms": 0.125, "formation_energy_eV_per_atom": -0.118, "structure_is_from": "our own calculations"}], "energy_above_that_mixture_meV_per_atom": 23}, "structure": {"cell": {"a": 4.54, "b": 5.155, "c": 6.824, "alpha": 101.23, "beta": 107.91, "gamma": 89.87}, "sites": [["Mn", "1a", 0, 0, 0], ["Cu", "1c", 0, 0.5, 0], ["Cu", "2i", 0.1677, 0.9187, 0.6652], ["Cu", "2i", 0.3328, 0.3311, 0.334], ["Cu", "2i", 0.5001, 0.25, 0.0013], ["Zn", "2i", 0.1695, 0.4263, 0.6743], ["Zn", "2i", 0.3359, 0.8291, 0.333]], "relaxed_in": "r²SCAN", "before_relaxation": {"source": "a calculated one from the Alexandria database", "space_group": "P-1", "cell": {"a": 4.631, "b": 5.176, "c": 6.843, "alpha": 99.16, "beta": 107.09, "gamma": 90.69}, "sites": [["Mn", "1a", 0, 0, 0], ["Cu", "1c", 0, 0.5, 0], ["Cu", "2i", 0.168, 0.9212, 0.6671], ["Cu", "2i", 0.3306, 0.3282, 0.3331], ["Cu", "2i", 0.4996, 0.2483, 0.0017], ["Zn", "2i", 0.1727, 0.4275, 0.6751], ["Zn", "2i", 0.3336, 0.8289, 0.3321]]}}, "run_times": {"relaxation_and_ground_state": ["The learned potential PET-OMat, first guess at the structure, which DFT may not use (12 atoms): 11 s on 4 vCPUs (AMD EPYC).", "r²SCAN single point (12 atoms, 72 k-points, spin-polarised): 29 s on 4 vCPUs (AMD EPYC).", "r²SCAN single point, 13 runs (spin-polarised): from 19 s (12 atoms, 324 k-points, light settings) to 2.0 min (24 atoms, 336 k-points) on 16 vCPUs, summing to 9.9 min.", "r²SCAN relaxation, 4 runs (spin-polarised): from 40 s (12 atoms, 280 k-points, 5 steps) to 2.4 min (24 atoms, 336 k-points, 4 steps) on 16 vCPUs (AMD EPYC), summing to 5.5 min.", "r²SCAN single point with band energies, 2 runs (24 atoms, 336 k-points, bands at 212 k-points, spin-polarised): 2.6 to 6.9 min each on 16 vCPUs.", "Together these used 6.7 vCPU-hours."]}}